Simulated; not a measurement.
{"material": "amorphous As₂₇Se₇₃", "nominal_atomic_percent": {"As": 27.0, "Se": 73.0}, "how_its_cells_were_made": "A learned potential (a NEP) cooled 6 melts of about 100 atoms (starting temperature 1200 K) at 0.7 K/ps, under 0.3 GPa, and another, PET-MAD, annealed them. VASP, in r²SCAN+rVV10 without spin, then relaxed each glass's atoms and volume at 0 K. The melts were cooled under a load, which was chosen to bring six trial glasses near their measured densities. So fast a quench leaves more disorder than a real glass has, and the composition may really crystallise or unmix.", "cell": "Number 3 of 6. One cell's values scatter about the glass's.", "atoms_in_the_cell": {"As": 26, "Se": 71}, "structure": {"method": "A learned potential's quench, last relaxed in r²SCAN+rVV10 by our DFT code.", "cubic_cell_side_angstrom": 14.232, "positions_angstrom": {"As": [[1.67, 4.44, 14.19], [8.7, 10.8, 10.73], [0.29, 13.85, 1.07], [1.0, 13.09, 11.45], [4.16, 13.54, 5.86], [3.85, 13.6, 0.18], [3.41, 10.78, 3.35], [3.94, 5.64, 8.09], [11.07, 13.75, 13.58], [10.69, 3.06, 4.91], [8.45, 5.93, 2.57], [3.99, 7.64, 1.09], [1.56, 6.16, 2.91], [12.65, 7.27, 5.09], [6.26, 8.63, 12.08], [7.14, 2.01, 5.62], [14.13, 9.9, 10.07], [3.71, 8.13, 6.0], [13.17, 4.39, 7.39], [7.78, 2.06, 11.65], [1.91, 1.15, 8.0], [6.68, 5.28, 13.15], [9.66, 9.13, 1.58], [11.54, 9.3, 12.54], [10.54, 10.72, 5.16], [10.96, 5.86, 11.45]], "Se": [[13.49, 11.87, 4.25], [4.45, 12.58, 9.68], [3.84, 5.57, 2.35], [11.78, 12.72, 5.75], [9.52, 10.07, 7.22], [9.37, 11.52, 2.06], [12.29, 1.77, 3.63], [8.71, 8.13, 3.56], [1.11, 8.21, 8.79], [0.48, 4.16, 2.01], [10.72, 7.18, 13.42], [1.84, 12.16, 0.34], [12.65, 1.07, 12.62], [2.12, 3.86, 9.92], [11.08, 2.33, 11.39], [5.56, 1.92, 12.58], [1.47, 9.32, 4.25], [4.37, 7.46, 11.04], [1.01, 10.76, 6.04], [5.58, 7.23, 7.23], [13.67, 8.34, 11.84], [8.58, 10.18, 13.0], [2.01, 2.1, 13.67], [8.49, 11.57, 4.22], [11.67, 2.49, 7.07], [6.78, 9.52, 9.93], [4.72, 11.21, 5.39], [6.09, 0.08, 4.6], [3.08, 1.3, 1.42], [6.25, 3.33, 3.79], [10.7, 9.39, 10.31], [6.05, 3.33, 0.19], [3.33, 2.94, 5.29], [12.06, 9.17, 2.08], [9.91, 13.87, 9.9], [10.32, 4.03, 12.86], [10.51, 6.82, 6.13], [4.85, 10.34, 13.12], [5.4, 13.82, 7.96], [6.93, 6.8, 0.84], [0.72, 5.51, 10.84], [13.53, 13.48, 9.65], [13.4, 4.97, 5.08], [1.13, 2.28, 6.02], [6.64, 11.47, 0.07], [4.95, 9.01, 2.96], [14.0, 4.42, 12.69], [2.62, 9.71, 7.77], [9.2, 13.81, 7.66], [9.03, 4.3, 9.02], [0.47, 2.1, 9.71], [5.23, 12.63, 1.83], [6.96, 5.48, 4.41], [2.33, 6.19, 6.4], [1.85, 10.91, 11.05], [9.91, 1.02, 0.85], [7.91, 13.92, 11.14], [0.56, 13.36, 7.7], [0.61, 13.63, 3.51], [11.56, 2.55, 1.55], [7.11, 3.04, 9.54], [9.2, 1.17, 4.68], [12.34, 6.95, 2.7], [7.94, 11.82, 7.46], [1.53, 7.83, 1.15], [3.09, 14.18, 10.8], [8.87, 6.31, 10.25], [12.63, 12.42, 0.63], [4.51, 3.37, 7.25], [11.78, 6.29, 8.05], [4.34, 5.75, 12.68]]}}, "density": {"method": "The volume that VASP's r²SCAN+rVV10 gave after the learned potential's quench.", "known_error": "It was about 4% under the measured density in 32 chalcogenide glasses and films.", "g_per_cm3": 4.35}, "thermal_conductivity": {"method": "Calculated by the harmonic theory of Allen and Feldman, in r²SCAN+rVV10 without spin, by our plane-wave PAW DFT code. That relaxed the cell's atoms again at its volume, to 0.003 eV/Å, and found its force constants by perturbation theory, at 300 eV and Γ. They were interpolated to 4×4×4 wavevectors, with the long-ranged forces of the Born charges. A mode's diffusivity sums its couplings to the others by the heat flux, and we gave that sum's delta function a Gaussian's standard deviation of 0.37 meV, which is four spacings of the lower half of the modes. The modes have Bose–Einstein statistics, and the structure is frozen at every temperature. Anharmonicity, the long free paths of sound waves, any electrons' heat and a film's interfaces are left out.", "known_error": "It usually reads low, and it failed its check on changes. For about 35 chalcogenide glasses and films at room temperature, it gave a median of about 0.75 of the measured value, and 0.6 to 1.15 for eight in ten. Most bulk selenides read about 0.7, as did Ge₂Sb₂Te₅, the best-measured film, while one laboratory's films and two Te-rich glasses mostly read high. It followed the changes among bulk Ge–Ga–Se glasses, but among like tellurides it did worse than assuming none. Other temperatures are unchecked, and many such glasses soften or crystallise below 600 K.", "cautions": ["Some of these results are doubtful; see the notes after them."], "at_300_k_w_per_m_k": 0.148, "along_x_y_and_z_at_300_k_w_per_m_k": [0.137, 0.167, 0.139], "by_temperature_w_per_m_k": {"100 K": 0.134, "150 K": 0.142, "200 K": 0.145, "250 K": 0.147, "300 K": 0.148, "400 K": 0.149, "500 K": 0.149, "600 K": 0.149}, "notes_on_the_results": {"cautions": ["In this cell, some interpolated modes away from Γ are imaginary, and are left out."]}}, "dielectric_response": {"method": "Perturbation theory in r²SCAN+rVV10 by our DFT code, on one shifted k-point, with the ions' part from the harmonic modes at Γ. One soft mode can dominate that part in a cell.", "known_error": "These weren't checked against measurements, and defect levels in a quenched cell's gap can inflate them. In 99 chalcogenide cells the electronic constant was a median 6% above that of a method in VASP, and the static one 9%.", "electronic_dielectric_constant": 7.89, "static_dielectric_constant": 15.0, "mean_born_charges_e": {"As": 1.8, "Se": -0.66}}, "run_times": ["r²SCAN+rVV10 relaxation, perturbation theory with a field and Allen–Feldman sums in our DFT code (97 atoms): 1,168 s on 16 vCPUs (AMD EPYC)."]}